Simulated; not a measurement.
{"formula": "BaAl4O7", "space_group": "Pnma", "property": "orbital make-up of the electronic states", "method": {"name": "r²SCAN, with Löwdin's projections of the states", "program": "our DFT code", "known_error": "In our tests on 61 crystals, our DFT code and VASP agreed within 0.05 eV on a centre and 1 point on a share nine times in ten, but another choice of orbitals often changes a share by 10 to 60% of itself, and typically moves a centre by 0.1 eV, or by 0.3 for an early metal's d and 0.7 for a metal's p."}, "notes": ["Our DFT code projects the states on free atoms' orbitals, made orthogonal by Löwdin's method, and our own script averages over energy, so counts and shares are approximate.", "A shell's centre is the mean energy of the middle 80% of its filled states, over all its element's atoms, and its marks are the means around their 10% and 90% points. Its count includes its share of the bonds, so a formally empty shell has one too.", "What a shell has below the lowest energy that is counted, as in the 2s bands of N, O and F, is left out, so its count can be short.", "Energies are from the valence-band top, and states are counted down to −12 eV, or −17 for Ba 5p. A shell may have gaps between its marks, so its centre is a mean and needn't be a level. Weight in a distant band can pull a mark far out, and the centre too.", "The shares of the highest filled and the lowest empty state are means over any states that are degenerate with them. Those within 0.3 eV can differ, since a flatter band nearby can outweigh that state.", "The empty d shell of Ba is projected on for the shares, and not for the counts.", "The d shell of Ba is wide enough to take in part of the neighbours' states, so its weight in the filled states can be too high.", "These states are calculated without spin–orbit coupling, which would split Ba 5p.", "The remaining notes are on the crystal's structure and ground state.", "The gap in r²SCAN is typically 20 to 30% too narrow, by our tests."], "caution": "Some of these results are doubtful; see the notes after them.", "structure": {"cell": {"a": 10.263, "b": 12.891, "c": 4.898}, "sites": [["Ba", "4c", 0.1663, 0.25, 0.2266], ["Al", "8d", 0.0922, 0.6319, 0.2937], ["Al", "8d", 0.1569, 0.0016, 0.7997], ["O", "4c", 0.3384, 0.25, 0.7082], ["O", "8d", 0.0693, 0.1162, 0.8025], ["O", "8d", 0.1097, 0.6134, 0.6454], ["O", "8d", 0.1899, 0.5312, 0.1453]], "relaxed_in": "r²SCAN", "starting_structure": "a calculated one from the Materials Project"}, "values": {"filled_shells": {"Ba 5p": {"electrons_per_atom": 5.9, "centre_eV": -10.54, "lower_mark_eV": -10.6, "upper_mark_eV": -10.4}, "Al 3p": {"electrons_per_atom": 0.7, "centre_eV": -3.03, "lower_mark_eV": -5.0, "upper_mark_eV": -1.1}, "O 2p": {"electrons_per_atom": 5.3, "centre_eV": -1.99, "lower_mark_eV": -4.6, "upper_mark_eV": -0.4}}, "shares_within_0.3_eV_of_the_valence_band_top_percent": {"O 2p": 96, "Ba 5d": 1, "Al 3p": 1, "the rest": 2}, "shares_within_0.3_eV_of_the_conduction_band_bottom_percent": {"O 2p": 4, "Ba 5d": 3, "Al 3p": 3, "the rest": 90}, "shares_of_the_highest_filled_state_percent": {"O 2p": 96, "Ba 5d": 2, "Al 3p": 1, "the rest": 2}, "shares_of_the_lowest_empty_state_percent": {"Ba 5d": 3, "O 2p": 2, "Al 3p": 1, "the rest": 95}}, "ground_state": {"method": "r²SCAN", "program": "our DFT code", "energy_above_hull_meV_per_atom": 40, "magnetic_order": "none"}, "notes_on_the_results": {"notes": ["The highest energy at which Ba 5p holds most of the states is −10.39 eV, and the next band begins 4.65 eV above that.", "The rest of the states lies in shells that aren't named, such as most elements' outer s, or in no orbital, as between the atoms. At the conduction-band bottom it is so large that the named shells are a poor description. Most metals' empty p shells aren't projected on, so their neighbours' counts and shares take in part of that weight.", "The remaining notes are on the crystal's structure and ground state.", "The crystal's relaxation began in space group Pmc2_1 with 48 atoms in the primitive cell, and ended within 0.03 Å of the higher symmetry of space group Pnma.", "Another structure of this formula, one built by analogy with a form of SrAl₄O₇, in space group C2/c, lies 23 meV per atom below the crystal."]}, "run_times": {"this_property": ["Our DFT code, r²SCAN single point with density of states, 2 runs (48 atoms, 45 k-points, 360-point k-mesh for the density of states): 97 s to 2.3 min each on 16 vCPUs.", "Of these, the runs added for the analysis of the shells used 26 vCPU-minutes.", "Of these, the runs added for the analysis of the band edges used 36 vCPU-minutes."]}}